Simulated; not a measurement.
{"material": "amorphous Zr₀.₉Si₀.₁O₂ on monolayer MoS₂", "family": "amorphous insulators on monolayer channels", "design": {"channel": "MoS2", "host": "Zr", "guest": "Si", "share": 0.1, "nitrogen": 0}, "what": "one periodic stack of amorphous Zr₀.₉Si₀.₁O₂ and monolayer MoS₂, with two interfaces", "formula": "Mo12Zr33H8O78S24Si4", "method": "A stack is periodic, with one perfect trigonal prismatic sheet of 12 formula units between the two faces of a film of the insulator. The film was melted and quenched alone by the learned potential PET-MAD, with every mass set to 25 u, and four hydrogens on each face, which extra anions balance (two H₂O in an oxide). Restraints kept it within 21 Å, the anions apart, and each hydrogen on an anion near its face. That potential, with D3's dispersion, laid the sheet on the film and set the stack's height. Then r²SCAN+rVV10 relaxed its atoms for up to about eight steps at Γ, and r²SCAN at one other k-point lined up the sheet and the film's middle by the potentials at their atoms. The insulator's edges are medians over 6 cells of the glass alone, which PET-MAD quenched and r²SCAN relaxed. They are from PBE0 with 1/ε∞ of exact exchange, in one snapshot of PET-MAD's zero-point and 300 K vibrations. The sheet is cut from the 2H crystal, as r²SCAN+rVV10 relaxes that. Its edges are the free sheet's in HSE06, each moved as spin–orbit coupling moves r²SCAN's. The code is our DFT code, but for the crystal, the spin–orbit shifts and the glass's ε∞, which are VASP's.", "check_against_measurements": {"summary": "This method failed its check, against 20 barriers for holes by photoemission on MoS₂ and WS₂ of one or more layers. A change of insulator was 1.31 eV off (root mean square), where 0.5 was allowed and predicting no change gives 1.28. The values were 1.0 eV off, and the worst, one each of TiO₂ and ZnO, 2.5 eV. Three changes of channel on silica were 0.95 eV off, against 0.57. Six conduction edges by internal photoemission were from 0.4 eV too low to 1.4 eV too high. These figures are from before hydrogen was tethered to the anions in the melt. The channel's gap, which the barrier for electrons subtracts, is unchecked, as are the density, the permittivity and the bonds.", "properties": {}}, "caveats": ["The barriers rest on the dipoles of the film's faces, which the potential and the assumed amount of hydrogen set, and the standard errors leave that out. The potential feels no long-range field, and nothing keeps a film unpolarised. So a stack's barriers are for the film's middle, between faces whose own can differ by 2 eV. An insulator that is grown on a sheet may meet it quite differently, and its screening of the sheet's gap isn't included.", "A stack has a gap if r²SCAN gives it over 0.3 eV at its one k-point. The others are averaged in, and the mean is unsound if they are the majority.", "By our own rule, a cell is partly crystallised if its cations' strongest Bragg peak is over half a perfect crystal's. Glassy ones have 0.15 to 0.4 of it, and some lie between.", "The hybrid's gaps of these glasses can miss those of real films by about 2 eV either way. Silica's is 9.9 eV against a measured 8.9 (Afanas'ev and Stesmans, 2000).", "The quick quench leaves defects in some films, such as molecules of water, or silicon with under four anions."], "against_photoemission": "This very pair wasn't compared. In the check's ZrO₂ on monolayer MoS₂, the barrier for holes is 1.51 eV below one group's measured value. In the check's ZrO₂ on multilayer MoS₂, the barrier for holes is 0.23 eV above one group's measured value. Those two groups' measurements conflict by about 1.7 eV, once the calculated change with thickness is allowed for. This design may miss by another amount.", "this_stack": {"electron_barrier_ev": 1.702, "hole_barrier_ev": 1.909, "r2scan_gap_at_one_k_point_ev": 2.092}, "mean_of_all_stacks": {"electron_barrier_ev": 1.782, "hole_barrier_ev": 1.828, "percent_with_a_gap": 100.0}, "partly_crystallised": false, "strongest_bragg_peak_of_the_cations": 0.454, "closest_pair_across_without_hydrogen": {"atoms": "S–O", "angstrom": 2.85}, "hydrogens_on_no_anion": 0, "oxygens_with_two_or_more_hydrogens": 1, "silicons_with_under_four_anions": 0, "quench_ps": 13.8, "structure_from_learned_potential": {"lattice_angstrom": [[11.0, 0.0, 0.0], [-5.5, 9.526, 0.0], [0.0, 0.0, 22.891]], "sites_fractional": [["Mo", 0.1872, 0.6961, 0.0679], ["S", 0.854, 0.3614, 0.9998], ["S", 0.8531, 0.3616, 0.1357], ["Mo", 0.3531, 0.0282, 0.0681], ["S", 0.0195, 0.6941, 0.9999], ["S", 0.0177, 0.6948, 0.1349], ["Mo", 0.185, 0.1934, 0.0657], ["S", 0.8539, 0.8621, 0.9983], ["S", 0.8529, 0.8625, 0.1341], ["Mo", 0.3538, 0.5293, 0.0665], ["S", 0.019, 0.196, 0.9983], ["S", 0.0186, 0.1928, 0.1341], ["Mo", 0.5213, 0.8637, 0.0671], ["S", 0.1861, 0.53, 0.9998], ["S", 0.1885, 0.5293, 0.1355], ["Mo", 0.52, 0.3612, 0.0665], ["S", 0.1869, 0.0263, 0.9989], ["S", 0.1848, 0.0286, 0.1348], ["Mo", 0.687, 0.696, 0.0663], ["S", 0.3532, 0.3618, 0.9981], ["S", 0.3521, 0.36, 0.1328], ["Mo", 0.8526, 0.028, 0.0661], ["S", 0.52, 0.6966, 0.9986], ["S", 0.5211, 0.6975, 0.1336], ["Mo", 0.687, 0.1943, 0.0675], ["S", 0.3545, 0.8633, 0.001], ["S", 0.3545, 0.863, 0.1362], ["Mo", 0.8523, 0.5274, 0.0673], ["S", 0.5196, 0.1935, 0.9997], ["S", 0.5207, 0.1964, 0.1357], ["Mo", 0.019, 0.8615, 0.0668], ["S", 0.6865, 0.5279, 0.999], ["S", 0.6853, 0.5289, 0.1347], ["Mo", 0.0199, 0.3614, 0.0676], ["S", 0.6863, 0.029, 0.9986], ["S", 0.6881, 0.0284, 0.1351], ["Si", 0.7274, 0.9607, 0.4693], ["O", 0.4922, 0.0282, 0.8505], ["Zr", 0.755, 0.3682, 0.6853], ["Zr", 0.47, 0.1973, 0.6015], ["O", 0.8138, 0.0951, 0.7893], ["O", 0.2578, 0.4276, 0.5054], ["Zr", 0.4125, 0.5358, 0.4203], ["O", 0.2753, 0.8843, 0.5011], ["O", 0.8298, 0.5948, 0.727], ["O", 0.6429, 0.1854, 0.3991], ["Zr", 0.1281, 0.6216, 0.4561], ["O", 0.2835, 0.019, 0.4039], ["Zr", 0.5832, 0.9307, 0.8124], ["Zr", 0.3216, 0.5503, 0.2881], ["O", 0.7521, 0.901, 0.2872], ["Zr", 0.2797, 0.1942, 0.3705], ["O", 0.3074, 0.6332, 0.4323], ["O", 0.9503, 0.8791, 0.4251], ["Zr", 0.5843, 0.5642, 0.6048], ["O", 0.9898, 0.8774, 0.5432], ["O", 0.9744, 0.5, 0.3947], ["O", 0.412, 0.1591, 0.6929], ["O", 0.1598, 0.7418, 0.373], ["Zr", 0.5743, 0.3963, 0.4858], ["O", 0.1842, 0.34, 0.246], ["Zr", 0.1263, 0.9432, 0.4749], ["O", 0.2042, 0.4443, 0.6191], ["O", 0.0179, 0.1651, 0.5713], ["O", 0.0601, 0.289, 0.7517], ["O", 0.453, 0.6203, 0.5703], ["O", 0.0074, 0.4137, 0.4949], ["Zr", 0.4641, 0.0138, 0.4593], ["Zr", 0.7706, 0.4936, 0.8137], ["O", 0.8336, 0.1293, 0.4805], ["O", 0.6114, 0.5982, 0.4523], ["Zr", 0.4288, 0.1051, 0.7836], ["O", 0.2694, 0.3928, 0.3553], ["Zr", 0.0365, 0.6501, 0.7148], ["Zr", 0.5863, 0.9891, 0.6563], ["O", 0.9487, 0.499, 0.6579], ["O", 0.4021, 0.7406, 0.8092], ["O", 0.7629, 0.4474, 0.4594], ["O", 0.2627, 0.0398, 0.5981], ["Si", 0.2848, 0.5351, 0.5612], ["O", 0.7356, 0.9061, 0.8594], ["O", 0.1684, 0.4415, 0.8641], ["O", 0.4954, 0.6506, 0.3468], ["O", 0.4586, 0.534, 0.2373], ["O", 0.7867, 0.4196, 0.3039], ["O", 0.3349, 0.4671, 0.7666], ["O", 0.4503, 0.9042, 0.3859], ["O", 0.7172, 0.961, 0.613], ["O", 0.4268, 0.3428, 0.4229], ["O", 0.575, 0.9341, 0.4879], ["O", 0.1422, 0.7843, 0.2646], ["O", 0.7285, 0.9196, 0.3994], ["O", 0.8803, 0.8862, 0.7741], ["Zr", 0.1955, 0.031, 0.6841], ["O", 0.2334, 0.9616, 0.7605], ["O", 0.5582, 0.0384, 0.7421], ["O", 0.1878, 0.6102, 0.7424], ["O", 0.1007, 0.4893, 0.2956], ["O", 0.6085, 0.3246, 0.7631], ["O", 0.0117, 0.7124, 0.4763], ["O", 0.5483, 0.0216, 0.2867], ["O", 0.9964, 0.6092, 0.811], ["O", 0.6058, 0.8268, 0.734], ["O", 0.7091, 0.3701, 0.8818], ["O", 0.0309, 0.1083, 0.8439], ["O", 0.3881, 0.7908, 0.6585], ["Zr", 0.8801, 0.9392, 0.5961], ["O", 0.7278, 0.5739, 0.5483], ["O", 0.3735, 0.7566, 0.2866], ["Zr", 0.8957, 0.903, 0.3425], ["Zr", 0.0809, 0.2544, 0.6544], ["Zr", 0.0384, 0.2855, 0.3163], ["O", 0.7669, 0.7466, 0.6416], ["Zr", 0.2729, 0.833, 0.5931], ["Si", 0.8934, 0.2384, 0.7501], ["Zr", 0.3103, 0.8935, 0.3259], ["O", 0.8666, 0.2102, 0.6808], ["O", 0.2275, 0.7715, 0.8896], ["Zr", 0.1937, 0.3041, 0.8183], ["Zr", 0.062, 0.2508, 0.4888], ["O", 0.6247, 0.5604, 0.7879], ["Zr", 0.7274, 0.7235, 0.7299], ["O", 0.2267, 0.6458, 0.5489], ["O", 0.075, 0.0996, 0.3288], ["O", 0.9973, 0.2701, 0.4006], ["O", 0.8265, 0.682, 0.8729], ["O", 0.1314, 0.813, 0.6581], ["Zr", 0.4595, 0.3843, 0.7333], ["Zr", 0.628, 0.2207, 0.3142], ["O", 0.156, 0.144, 0.4552], ["Zr", 0.5768, 0.8649, 0.3279], ["Zr", 0.9804, 0.5989, 0.3187], ["Zr", 0.1825, 0.6196, 0.8342], ["Zr", 0.8424, 0.3231, 0.4378], ["Si", 0.8773, 0.997, 0.8203], ["O", 0.6506, 0.2047, 0.6324], ["O", 0.0106, 0.0315, 0.6662], ["Zr", 0.3943, 0.6608, 0.7252], ["O", 0.3502, 0.2476, 0.8042], ["O", 0.7687, 0.8649, 0.51], ["O", 0.8473, 0.3517, 0.7669], ["O", 0.5963, 0.4083, 0.6566], ["O", 0.5141, 0.579, 0.688], ["Zr", 0.824, 0.7091, 0.4832], ["O", 0.4649, 0.3667, 0.5623], ["O", 0.2512, 0.2533, 0.6859], ["O", 0.4641, 0.9946, 0.59], ["O", 0.4184, 0.1768, 0.3157], ["O", 0.5204, 0.1925, 0.5085], ["O", 0.8308, 0.1952, 0.2892], ["O", 0.9009, 0.7325, 0.3229], ["H", 0.1614, 0.7761, 0.2242], ["H", 0.7929, 0.1001, 0.2742], ["H", 0.234, 0.2935, 0.2335], ["H", 0.5575, 0.5865, 0.2455], ["H", 0.3104, 0.8636, 0.8874], ["H", 0.6617, 0.2717, 0.8908], ["H", 0.7802, 0.738, 0.8728], ["H", 0.9261, 0.7446, 0.878]]}, "structure_after_r2scan": {"lattice_angstrom": [[11.0, 0.0, 0.0], [-5.5, 9.526, 0.0], [0.0, 0.0, 22.891]], "sites_fractional": [["Mo", 0.1931, 0.7054, 0.0669], ["S", 0.8604, 0.3714, 0.9985], ["S", 0.8596, 0.3714, 0.1351], ["Mo", 0.3591, 0.0385, 0.0672], ["S", 0.0256, 0.7034, 0.9984], ["S", 0.024, 0.704, 0.1342], ["Mo", 0.1913, 0.2037, 0.065], ["S", 0.8596, 0.8711, 0.9973], ["S", 0.8589, 0.8716, 0.1339], ["Mo", 0.3596, 0.5386, 0.0659], ["S", 0.0253, 0.206, 0.9972], ["S", 0.0242, 0.2023, 0.1336], ["Mo", 0.5268, 0.8727, 0.0663], ["S", 0.1925, 0.5397, 0.9987], ["S", 0.1945, 0.539, 0.1352], ["Mo", 0.5256, 0.3713, 0.0659], ["S", 0.193, 0.0368, 0.9975], ["S", 0.1911, 0.0383, 0.1345], ["Mo", 0.6925, 0.7048, 0.0656], ["S", 0.359, 0.3715, 0.997], ["S", 0.3574, 0.3692, 0.1326], ["Mo", 0.8587, 0.0379, 0.0652], ["S", 0.5258, 0.7057, 0.9974], ["S", 0.5269, 0.7064, 0.1334], ["Mo", 0.6932, 0.2049, 0.0666], ["S", 0.3602, 0.8729, 0.9997], ["S", 0.3602, 0.8724, 0.1354], ["Mo", 0.8581, 0.5371, 0.0663], ["S", 0.5254, 0.2036, 0.9986], ["S", 0.5267, 0.2059, 0.1351], ["Mo", 0.0255, 0.8712, 0.0659], ["S", 0.6919, 0.5373, 0.9979], ["S", 0.6913, 0.538, 0.1345], ["Mo", 0.0265, 0.3718, 0.0668], ["S", 0.6919, 0.0389, 0.9974], ["S", 0.6939, 0.0383, 0.1346], ["Si", 0.7253, 0.957, 0.4695], ["O", 0.4868, 0.0236, 0.8506], ["Zr", 0.7513, 0.3654, 0.6859], ["Zr", 0.4667, 0.1948, 0.6011], ["O", 0.8096, 0.0904, 0.7899], ["O", 0.256, 0.424, 0.5051], ["Zr", 0.4105, 0.531, 0.4204], ["O", 0.2735, 0.8783, 0.5015], ["O", 0.8256, 0.5886, 0.7269], ["O", 0.6419, 0.1838, 0.4003], ["Zr", 0.1328, 0.6247, 0.4564], ["O", 0.2823, 0.0172, 0.407], ["Zr", 0.5793, 0.9263, 0.8133], ["Zr", 0.3209, 0.5491, 0.2881], ["O", 0.7511, 0.9002, 0.2879], ["Zr", 0.2756, 0.1889, 0.3721], ["O", 0.3091, 0.6324, 0.4326], ["O", 0.9494, 0.8785, 0.4258], ["Zr", 0.5828, 0.5611, 0.6049], ["O", 0.986, 0.8706, 0.5439], ["O", 0.9805, 0.5023, 0.396], ["O", 0.4087, 0.1544, 0.6924], ["O", 0.1621, 0.7458, 0.3736], ["Zr", 0.5742, 0.3941, 0.4854], ["O", 0.1836, 0.3398, 0.2458], ["Zr", 0.1243, 0.9399, 0.4762], ["O", 0.2019, 0.4392, 0.6191], ["O", 0.0136, 0.1601, 0.5714], ["O", 0.0557, 0.2842, 0.7514], ["O", 0.451, 0.616, 0.5704], ["O", 0.0059, 0.4107, 0.4955], ["Zr", 0.4633, 0.0114, 0.4599], ["Zr", 0.767, 0.4891, 0.8141], ["O", 0.8315, 0.1259, 0.4799], ["O", 0.6086, 0.5951, 0.4525], ["Zr", 0.4265, 0.1025, 0.7835], ["O", 0.2666, 0.3882, 0.3557], ["Zr", 0.0337, 0.6463, 0.7148], ["Zr", 0.5872, 0.9899, 0.6561], ["O", 0.9468, 0.4927, 0.6592], ["O", 0.3981, 0.7373, 0.8087], ["O", 0.765, 0.4514, 0.4587], ["O", 0.2596, 0.0369, 0.5969], ["Si", 0.2826, 0.5302, 0.5611], ["O", 0.7326, 0.9014, 0.8598], ["O", 0.1663, 0.4383, 0.8636], ["O", 0.4929, 0.6459, 0.347], ["O", 0.459, 0.5336, 0.2366], ["O", 0.7899, 0.416, 0.3091], ["O", 0.3307, 0.4631, 0.7655], ["O", 0.4502, 0.904, 0.3862], ["O", 0.7125, 0.9556, 0.6121], ["O", 0.4286, 0.3397, 0.4214], ["O", 0.5727, 0.9299, 0.4884], ["O", 0.145, 0.7865, 0.2655], ["O", 0.7261, 0.9146, 0.3999], ["O", 0.8786, 0.8836, 0.774], ["Zr", 0.1929, 0.0271, 0.6835], ["O", 0.2307, 0.9595, 0.7606], ["O", 0.5546, 0.0337, 0.7427], ["O", 0.1861, 0.6086, 0.7425], ["O", 0.1012, 0.4876, 0.2969], ["O", 0.6051, 0.3205, 0.7626], ["O", 0.0118, 0.7122, 0.4753], ["O", 0.5467, 0.0175, 0.2877], ["O", 0.9936, 0.6048, 0.8104], ["O", 0.6034, 0.8223, 0.7351], ["O", 0.7017, 0.3661, 0.8817], ["O", 0.0272, 0.1056, 0.8443], ["O", 0.3882, 0.7888, 0.6583], ["Zr", 0.8768, 0.9346, 0.5955], ["O", 0.7254, 0.5699, 0.5483], ["O", 0.3728, 0.7542, 0.2869], ["Zr", 0.8942, 0.9009, 0.3429], ["Zr", 0.077, 0.2492, 0.6547], ["Zr", 0.0376, 0.2836, 0.3166], ["O", 0.7651, 0.744, 0.6422], ["Zr", 0.2729, 0.8296, 0.5933], ["Si", 0.8888, 0.233, 0.7504], ["Zr", 0.3159, 0.9021, 0.3252], ["O", 0.8587, 0.2008, 0.6815], ["O", 0.2263, 0.7694, 0.8896], ["Zr", 0.1909, 0.3002, 0.8182], ["Zr", 0.0581, 0.2476, 0.4891], ["O", 0.6225, 0.5568, 0.7881], ["Zr", 0.7247, 0.7202, 0.7303], ["O", 0.2252, 0.6416, 0.5494], ["O", 0.0722, 0.0985, 0.3294], ["O", 0.9957, 0.2694, 0.4006], ["O", 0.8296, 0.6808, 0.8721], ["O", 0.131, 0.8092, 0.6582], ["Zr", 0.4564, 0.3814, 0.7332], ["Zr", 0.6295, 0.2177, 0.3154], ["O", 0.1542, 0.142, 0.4551], ["Zr", 0.5742, 0.8603, 0.3286], ["Zr", 0.9861, 0.6025, 0.3205], ["Zr", 0.1803, 0.6165, 0.8345], ["Zr", 0.8439, 0.3256, 0.4375], ["Si", 0.8741, 0.9931, 0.8207], ["O", 0.6484, 0.2039, 0.6323], ["O", 0.0083, 0.0278, 0.6659], ["Zr", 0.3917, 0.658, 0.7245], ["O", 0.3478, 0.2456, 0.8038], ["O", 0.7674, 0.8616, 0.5101], ["O", 0.8426, 0.3461, 0.7673], ["O", 0.5917, 0.4044, 0.6563], ["O", 0.5132, 0.5772, 0.688], ["Zr", 0.8232, 0.7038, 0.4826], ["O", 0.4623, 0.364, 0.5613], ["O", 0.2483, 0.2491, 0.686], ["O", 0.4629, 0.9934, 0.5901], ["O", 0.4088, 0.1554, 0.3171], ["O", 0.5216, 0.1913, 0.5088], ["O", 0.8264, 0.1913, 0.2917], ["O", 0.9001, 0.7303, 0.3238], ["H", 0.1662, 0.7736, 0.2259], ["H", 0.7892, 0.097, 0.2756], ["H", 0.2352, 0.2946, 0.2338], ["H", 0.5578, 0.5913, 0.2447], ["H", 0.307, 0.8633, 0.8866], ["H", 0.6511, 0.2708, 0.8954], ["H", 0.7804, 0.734, 0.8741], ["H", 0.9298, 0.7458, 0.8728]]}, "definitions": "The barrier for holes is the channel's valence edge less the insulator's, and that for electrons is the insulator's conduction edge less the channel's. By our own rule, the glass's valence edge passes over one filled level for every 20 anions, which in oxides usually puts it 0.2 to 0.7 eV under the highest, and with nitrogen can put it further. Its conduction edge passes over up to as many empty levels that are spread over fewer than ten atoms.", "run_times": ["r²SCAN and HSE06 on the channel in our DFT code, 2 runs (3 to 12 atoms): 8 to 30 s each on 16 vCPUs (AMD EPYC, Intel Xeon).", "melt, quench and vibrations of the glass with PET-MAD, 6 runs (99 atoms): 1,009 to 1,249 s each on 4 vCPUs (Intel Xeon).", "r²SCAN relaxation of the glass in our DFT code, 6 runs (99 atoms): 98 to 351 s each on 16 vCPUs (AMD EPYC, Intel Xeon).", "levels of the glass in our DFT code, once with HSE06 and twice with dielectric-dependent PBE0, 6 runs (99 atoms): 183 to 368 s each on 16 vCPUs (AMD EPYC).", "melt and quench of the film with PET-MAD, 16 runs (123 atoms): 1,449 to 3,021 s each on 4 vCPUs (AMD EPYC).", "relaxation of the sheet on the film with PET-MAD and D3, 16 runs (159 atoms): 525 to 698 s each on 4 vCPUs (AMD EPYC).", "r²SCAN+rVV10 relaxation of the stack in our DFT code, 16 runs (159 atoms): 65 to 202 s each on 16 vCPUs (AMD EPYC, Intel Xeon)."]}